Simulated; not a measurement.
{"formula": "Y2Rh3AuGe4", "space_group": "P-4m2", "property": "Bader charges", "method": {"name": "r²SCAN, with Bader's analysis of the density", "program": "our DFT code", "known_error": "In our tests on over 100 crystals, our DFT code's and VASP's mean charges of an element differed by 0.01 e in the median, and by about 0.3 e at most, in perchlorates, where our DFT code's match a calculation with all the electrons."}, "notes": ["Sites are numbered by element in the order of the structure's list, and are given only where an element's atoms differ by 0.05 e or more.", "A Bader charge is not an oxidation state: in a salt it's usually smaller, and in an alloy it also counts how the atoms share the space.", "Our own script averages the atoms' charges, and gives any maximum of the density on a bond between two like atoms of a non-metal or metalloid to those atoms.", "Electrons between the atoms, as in an electride, count as an atom's unless the density has a maximum there.", "The values leave out spin–orbit coupling."], "caution": "The crystal's structure or ground state is in some doubt; see the notes after the results.", "structure": {"cell": {"a": 4.214, "c": 10.161}, "sites": [["Y", "2g", 0, 0.5, 0.26], ["Rh", "1a", 0, 0, 0], ["Rh", "2g", 0, 0.5, 0.6233], ["Au", "1b", 0.5, 0.5, 0], ["Ge", "1c", 0.5, 0.5, 0.5], ["Ge", "1d", 0, 0, 0.5], ["Ge", "2g", 0, 0.5, 0.8573]], "relaxed_in": "r²SCAN", "starting_structure": "a calculated one from the Alexandria database"}, "values": {"mean_charges_e": {"Y": 1.79, "Rh": -0.95, "Au": -0.8, "Ge": 0.02}, "charges_of_unlike_sites_e": {"Rh1": -0.58, "Rh2": -1.13, "Ge1": 0.06, "Ge2": 0.05, "Ge3": -0.02}, "mean_basin_volumes_Å3": {"Y": 15.7, "Rh": 20.3, "Au": 22.0, "Ge": 16.5}}, "ground_state": {"method": "r²SCAN", "program": "our DFT code", "energy_above_hull_meV_per_atom": 82, "magnetic_order": "ferromagnetic", "kind_of_order_is_decided_in_this_method": false}, "notes_on_the_results": {"notes": ["The remaining notes are on the crystal's structure and ground state.", "DFT often gives a metal weak moments that the real one lacks, so this one's may not be real."]}, "run_times": {"this_property": ["Our DFT code, r²SCAN single point with Bader charges (10 atoms, 486 k-points, spin-polarised): 45 s on 16 vCPUs (AMD EPYC)."]}}